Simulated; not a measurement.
{"formula": "Pd5AgGa", "space_group": "P4/mmm", "property": "Bader charges", "method": {"name": "r²SCAN, with Bader's analysis of the density", "program": "our DFT code", "known_error": "In our tests on over 100 crystals, our DFT code's and VASP's mean charges of an element differed by 0.01 e in the median, and by about 0.3 e at most, in perchlorates, where our DFT code's match a calculation with all the electrons."}, "notes": ["Sites are numbered by element in the order of the structure's list, and are given only where an element's atoms differ by 0.05 e or more.", "A Bader charge is not an oxidation state: in a salt it's usually smaller, and in an alloy it also counts how the atoms share the space.", "Our own script averages the atoms' charges, and gives any maximum of the density on a bond between two like atoms of a non-metal or metalloid to those atoms.", "Electrons between the atoms, as in an electride, count as an atom's unless the density has a maximum there."], "structure": {"cell": {"a": 4.002, "c": 6.939}, "sites": [["Pd", "1a", 0, 0, 0], ["Pd", "4i", 0, 0.5, 0.2861], ["Ag", "1c", 0.5, 0.5, 0], ["Ga", "1b", 0, 0, 0.5]], "relaxed_in": "r²SCAN", "starting_structure": "a calculated one from the Alexandria database"}, "values": {"mean_charges_e": {"Pd": -0.17, "Ag": 0.15, "Ga": 0.71}, "charges_of_unlike_sites_e": {"Pd1": -0.12, "Pd2": -0.19}, "mean_basin_volumes_Å3": {"Pd": 16.9, "Ag": 15.4, "Ga": 11.1}}, "ground_state": {"method": "r²SCAN", "program": "our DFT code", "energy_above_hull_meV_per_atom": 80, "magnetic_order": "none"}, "run_times": {"this_property": ["Our DFT code, r²SCAN single point with Bader charges (7 atoms, 720 k-points): 20 s on 4 vCPUs (AMD EPYC)."]}}